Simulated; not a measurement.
{"formula": "Na2CaP2O7", "space_group": "P-1", "property": "Seebeck coefficient against doping and temperature", "of": {"carriers": "holes"}, "method": {"name": "Boltzmann equation at a constant relaxation time, on HSE06's bands with spin–orbit coupling, as our own script fitted them to its levels and r²SCAN's", "program": "The DFT code and BoltzTraP2 26.3.1", "known_error": "In our only tests with gaps over 1 eV in r²SCAN, on three oxides and TiCoSb, whose gaps reach 2.2 eV, it fell short of all 14 measured coefficients, typically by a third. Our checks add no k-points between the lines that a note describes, so a value can occasionally be off by several times what they show, above all where many bands cross near an edge, as in a supercell."}, "notes": ["Each mass is that of one parabolic band with as many holes and the same conductivity or Seebeck coefficient.", "The values without an axis are for grains of all orientations side by side. In so low a symmetry the axes are the conductivity's principal ones, which are found anew at each doping and temperature.", "While one sign of carrier conducts, the coefficient depends on how the relaxation time changes with energy, and not on its length. The second set of values has scattering in proportion to the density of states, which in doped crystals missed measurements by more, nearly always falling short, and sometimes had the wrong sign.", "Doping only moves the Fermi level in the static crystal's bands, which is crude at 10²¹ per cm³. Phonon drag and polarons are left out, and whether the crystal can be so doped or so heated isn't calculated.", "The remaining notes are on the crystal's structure and ground state.", "The gap in r²SCAN is typically 20 to 30% too narrow, by our tests."], "caution": "Some of these results are doubtful; see the notes after them.", "structure": {"cell": {"a": 5.393, "b": 7.084, "c": 8.847, "alpha": 68.86, "beta": 89.38, "gamma": 89.13}, "sites": [["Na", "2i", 0.2366, 0.3695, 0.0524], ["Na", "2i", 0.27, 0.2948, 0.4844], ["Ca", "2i", 0.2339, 0.7499, 0.2172], ["P", "2i", 0.2474, 0.6179, 0.6727], ["P", "2i", 0.2914, 0.9286, 0.8102], ["O", "2i", 0.0113, 0.4473, 0.2618], ["O", "2i", 0.1592, 0.1323, 0.7488], ["O", "2i", 0.1656, 0.7695, 0.9535], ["O", "2i", 0.2722, 0.8531, 0.6563], ["O", "2i", 0.2825, 0.6294, 0.4989], ["O", "2i", 0.4329, 0.0546, 0.1639], ["O", "2i", 0.4554, 0.5021, 0.7845]], "relaxed_in": "r²SCAN", "starting_structure": "a measured one from the Crystallography Open Database"}, "values": {"net_doping_per_cm3": [1e+18, 1e+19, 1e+20, 1e+21], "seebeck_coefficient_microvolt_per_K": {"300 K": [824, 625, 426, 226], "600 K": [863, 665, 466, 266], "900 K": [886, 688, 490, 290]}, "seebeck_coefficient_with_scattering_by_density_of_states_microvolt_per_K": {"300 K": [817, 618, 420, 224], "600 K": [873, 675, 476, 278], "900 K": [901, 702, 504, 305]}, "seebeck_coefficient_by_axis_microvolt_per_K": {"best conducting": {"300 K": [818, 620, 421, 221], "600 K": [855, 657, 458, 258], "900 K": [880, 682, 483, 284]}, "second": {"300 K": [844, 645, 446, 246], "600 K": [878, 679, 481, 281], "900 K": [893, 695, 496, 296]}, "third": {"300 K": [815, 617, 419, 221], "600 K": [876, 678, 479, 282], "900 K": [906, 708, 510, 311]}}, "conductivity_over_relaxation_time_1e18_per_ohm_m_s": {"300 K": [0.0016, 0.016, 0.15, 1.5], "600 K": [0.0011, 0.011, 0.1, 1.0], "900 K": [0.00081, 0.0081, 0.081, 0.78]}, "conductivity_over_relaxation_time_by_axis_1e18_per_ohm_m_s": {"best conducting": {"300 K": [0.0032, 0.032, 0.32, 3.0], "600 K": [0.002, 0.02, 0.2, 1.9], "900 K": [0.0015, 0.015, 0.15, 1.5]}, "second": {"300 K": [0.001, 0.01, 0.099, 0.98], "600 K": [0.00078, 0.0078, 0.078, 0.76], "900 K": [0.00063, 0.0063, 0.063, 0.62]}, "third": {"300 K": [0.0005, 0.005, 0.05, 0.46], "600 K": [0.00035, 0.0034, 0.034, 0.33], "900 K": [0.00029, 0.0029, 0.029, 0.28]}}, "fermi_level_below_the_valence_band_top_eV": {"300 K": [-0.2, -0.14, -0.08, -0.02], "600 K": [-0.44, -0.32, -0.2, -0.08], "900 K": [-0.7, -0.52, -0.34, -0.16]}, "conductivity_mass_in_electron_masses": {"300 K": [18, 18, 18, 19], "600 K": [27, 27, 27, 28], "900 K": [35, 35, 35, 36]}, "seebeck_mass_in_electron_masses": {"300 K": [13, 13, 13, 12], "600 K": [8.7, 8.7, 8.7, 8.4], "900 K": [7.0, 7.0, 7.0, 6.8]}, "highest_power_factor_over_relaxation_time_1e10_W_per_m_K2_s": {"300 K": 7.6, "600 K": 7.2, "900 K": 6.6}, "doping_at_that_power_factor_per_cm3": {"300 K": 1e+21, "600 K": 1e+21, "900 K": 1e+21}, "seebeck_coefficient_at_that_power_factor_microvolt_per_K": {"300 K": 226, "600 K": 266, "900 K": 290}, "gap_of_these_bands_eV": 6.92}, "ground_state": {"method": "r²SCAN", "program": "dft", "energy_above_hull_meV_per_atom": 1, "magnetic_order": "none"}, "notes_on_the_results": {"notes": ["The holes are so heavy that they may hop rather than move in bands, which the calculation assumes.", "The bands are r²SCAN's, corrected by a fit to HSE06's own levels at 40 k-points. Near the edges the fit misses a point that is left out of it by about 2 meV, on average.", "The bands have a gap of 6.92 eV, against a gap of 5.81 eV in r²SCAN with spin–orbit coupling.", "Within 0.3 eV of their top, the valence bands have maxima at the zone-boundary point k = (0.5, 0.5, 0.5) (one valley), at the zone-boundary point k = (0.5, 0, 0.5) (one valley, 0.01 eV lower), at a point near k = (−0.04, 0.25, 0.23) (2 valleys, 0.09 eV lower), at the zone-boundary point k = (0, 0, 0.5) (one valley, 0.12 eV lower) and further off at other points. Here k is in the reciprocal axes of the conventional cell. Valleys with a barrier of under 15 meV between them count as one. Where two bands cross, the interpolation can make the crossing look like a valley.", "The sums count the calculated bands' states within 1.2 eV of the band edges, with BoltzTraP2's limit on the Fermi function's argument (fd._FD_XMAX) set to 60. For the second set, our script finds the mean squared velocity at each energy in bins of 0.005 meV, on up to eight randomly shifted k-meshes.", "BoltzTraP2 interpolated the bands from 770 k-points that symmetry leaves distinct, and misses further points near the edges by about 1 meV. The crystal's lattice planes lie up to 8.3 Å apart, so each k-point near a band edge was put on a line of 16 across the zone, at right angles to those planes. As a check, the sums were repeated with lines of half as many, and with a Fourier series that is smoother from one line to the next, each time with other random shifts. That changes the given tables of Seebeck coefficients and conductivities by 3% or less, with a coefficient's size taken as at least 86 μV/K and at most 500.", "The highest power factor is sought among the dopings of 10¹⁷ to 10²¹ per cm³ that give the coefficient the carriers' own sign, and leave the Fermi level within 0.5 eV of the gap. At 300, 600 and 900 K it is still rising at one of those limits."]}, "run_times": {"this_property": ["r²SCAN+SOC single point with band energies, 6 runs (24 atoms, 36 k-points): from 10 s (bands at 4 k-points) to 92 s (bands at 74 k-points) on 16 vCPUs, summing to 5.0 min.", "Gaussian-process model of a hybrid's correction to the bands, 3 runs: 2 to 3 s each on 4 vCPUs (AMD EPYC), summing to 7 s.", "HSE06+SOC single point with band energies, 3 runs (24 atoms, 18 k-points, light settings): from 2.1 min (bands at 12 k-points) to 2.5 min (bands at 9 k-points) on 32 vCPUs (Intel Xeon), summing to 7.0 min.", "r²SCAN+SOC single point with band energies, 6 runs (24 atoms, 36 k-points): from 60 s (bands at 97 k-points) to 2.6 min (bands at 96 k-points) on 16 vCPUs (Intel Xeon), summing to 11 min.", "BoltzTraP2, band interpolation and Boltzmann transport, 3 runs (24 atoms, 15 bands): from 25 s to 25 s (both of those: 770 irreducible k-points) on 4 vCPUs (AMD EPYC), summing to 75 s.", "BoltzTraP2, band interpolation and search for valleys (24 atoms, 15 bands, 198 irreducible k-points): 3 s on 4 vCPUs (AMD EPYC).", "Together these used 8.0 vCPU-hours."]}}